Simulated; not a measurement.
{"material": "amorphous SiO₂/largely crystalline HfO₂ with an oxide layer of 50% La and 50% Pr", "family": "dipole layers between amorphous silica and largely crystalline hafnia", "design": {"dopant": "Pr", "codopant": "La", "share": 50}, "added_cations_1e14_per_cm2": {"La": 3.63, "Pr": 3.63}, "method": "Learned potentials made this structure. NEP89 quenched the two films, and PET-MAD relaxed them, and then, with every mass set to 25 u, melted the middle of the stack at 5000 K, held it at 3200 K for 4.5 ps, cooled it to 1400 K in 9 ps and then to 100 K, and relaxed it. r²SCAN in our DFT code at 500 eV (PAW, Γ point, dipole correction) then relaxed it for up to 12 steps, towards 0.12 eV/Å. Atoms tagged 0 stayed where the potentials put them, and those tagged 2 moved as one body. The undoped stacks' and crystalline oxides' values were calculated beforehand in our DFT code, with the same PAW files. A threshold shift is the vacuum step of a blank, which is the same stack with a layer of HfO₂, less this stack's. The learned potential is poor for open 4f shells, so it melted La in place of Pr, and only the DFT relaxation tells the two apart. There Pr is trivalent, with its 4f electrons held in the core, so their levels are left out of the gap.", "check_against_measurements": "This method missed its check: for six elements, differences between mean shifts were 0.32 V off, where 0.25 was allowed and predicting no change gives 0.44. That supports a large change's direction, and not its size. The other quantities are unchecked. No measured shift was compared for Pr.", "limits": "There is no silicon channel, gate metal or fixed charge, and the layer was put at the interface by hand. The potentials have no explicit long-range electrostatics. PET-MAD's energies favour large dipoles more than r²SCAN's do, so it probably exaggerates differences between layers. The slab's free faces can set its gap. The melt's height is fixed by an assumed volume for each oxide, which the added thickness mostly repeats.", "note": "This is one small glass. Its step scatters from glass to glass by 0.6 to 1.2 V, depending on the layer, so only the mean of many is a prediction. A state's shares are as our DFT code divides it among the atoms, and another division would give other shares.", "caution": "Some of these results are doubtful; see the notes after them.", "zero_of_the_shifts": "The blank only adds HfO₂ to HfO₂, which should shift nothing, yet its vacuum step lies 0.26 ± 0.05 V from that of the stack with no layer, for an unknown cause. So the zero of these shifts is unsure by about that much, and those from the blank were mostly more negative than the measured ones.", "threshold_shift_of_all_cells_V": {"mean": -0.665, "standard_error": 0.074, "cells": 126, "mean_from_the_stack_with_no_layer": -0.4}, "r2SCAN": {"vacuum_step_hafnia_less_silica_eV": -1.316, "slab_gap_eV": 3.966, "highest_filled_state_shares": {"Si": 0.01, "O": 0.94, "Hf": 0.03, "La": 0.01, "Pr": 0.02}, "lowest_empty_state_shares": {"Si": 0.0, "O": 0.4, "Hf": 0.6, "La": 0.0, "Pr": 0.0}, "threshold_shift_V": -0.103, "largest_force_left_eV_per_angstrom": 0.083, "dopants": {"La": {"effective_coordination_number": 4.53, "oxygen_bond_angstrom": 2.38, "share_of_its_oxygens_on_Si": 0.41, "share_of_its_oxygens_on_Hf": 0.65}, "Pr": {"effective_coordination_number": 5.37, "oxygen_bond_angstrom": 2.425, "share_of_its_oxygens_on_Si": 0.62, "share_of_its_oxygens_on_Hf": 0.62}}, "Si_O_Si_bridges": 38, "oxygens_on_one_Si": 20, "O_O_bonds": 0}, "structure_from_the_learned_potentials": {"cell_angstrom": [10.5, 10.5, 30.0], "elements": "Si O O Si Si Si Si O O Si Si O Si O O O O O O Si O O Si O O O O Si O Si O Si O O O O O O Si O O O Si O Si O Si Si O Si O Si Si O O Si O O O O O O O Si O Si O O O O O O O O O Hf Hf Hf O O O Hf O Hf O Hf O Hf Hf Hf O O O Hf O O Hf Hf O O Hf Hf O O O Hf O O Hf O O Hf O O O O O Hf Hf O O Hf O O Hf O O Hf Hf O O O O O O O O O O O Hf O O O O La O O O O La O O Pr O La O O O Pr O La Pr Pr", "tags": "00011000001101010111011001100101111101110100111110001101111001001010101012121222221222212211211211212121112211121121212211221222211121121121112211111111111111111111", "positions_angstrom": [[0.76, 0.581, 6.132], [4.452, 4.374, 8.298], [8.65, 3.185, 7.021], [7.236, 5.39, 12.511], [9.722, 5.358, 10.544], [4.683, 7.5, 6.831], [5.706, 1.906, 6.224], [0.191, 9.733, 6.838], [2.17, 0.05, 5.479], [8.631, 1.666, 6.432], [6.392, 8.966, 10.198], [4.95, 9.145, 11.116], [9.533, 9.768, 7.981], [3.184, 5.562, 13.057], [4.379, 6.017, 6.218], [3.512, 4.189, 10.858], [1.183, 1.844, 7.057], [2.217, 8.659, 13.546], [0.397, 4.946, 11.584], [8.594, 2.829, 13.732], [5.341, 3.475, 5.959], [5.919, 10.019, 9.035], [3.271, 7.095, 16.814], [3.704, 10.429, 7.734], [3.813, 7.754, 8.187], [2.83, 10.473, 15.744], [9.988, 6.911, 10.015], [9.352, 4.511, 7.624], [2.787, 3.875, 6.321], [4.113, 5.484, 11.764], [4.206, 8.718, 5.841], [0.391, 3.356, 15.832], [10.224, 9.643, 9.444], [0.394, 4.78, 16.638], [4.46, 0.61, 12.859], [7.593, 4.1, 13.494], [7.197, 1.58, 5.681], [1.268, 3.64, 14.461], [3.166, 4.427, 9.291], [2.148, 7.56, 15.754], [8.646, 0.603, 7.674], [8.262, 5.353, 11.261], [1.56, 3.396, 7.268], [2.054, 3.38, 8.813], [3.033, 7.187, 9.462], [7.309, 6.636, 13.499], [0.274, 8.314, 10.198], [5.928, 1.414, 19.802], [1.83, 8.175, 9.808], [7.62, 7.162, 7.98], [9.89, 1.242, 5.438], [4.726, 0.668, 8.764], [4.102, 0.015, 11.434], [5.464, 1.06, 16.092], [8.622, 8.436, 7.977], [1.501, 9.627, 12.49], [6.866, 7.488, 9.494], [4.191, 1.131, 10.196], [9.67, 2.575, 12.577], [9.582, 4.357, 9.22], [0.354, 4.46, 6.989], [3.942, 6.751, 10.737], [4.675, 0.869, 5.504], [4.265, 4.461, 6.673], [7.726, 1.51, 14.038], [3.661, 10.243, 6.109], [2.351, 5.794, 9.014], [8.454, 5.859, 7.396], [10.106, 8.131, 14.583], [5.608, 1.663, 7.841], [7.548, 9.424, 11.209], [6.298, 7.531, 7.093], [4.793, 5.012, 20.931], [6.539, 1.562, 24.559], [7.865, 9.996, 17.569], [5.1, 1.561, 23.034], [1.065, 9.582, 15.325], [10.356, 5.056, 23.029], [6.213, 10.31, 22.747], [8.983, 5.055, 24.498], [3.687, 6.816, 22.554], [10.351, 1.56, 23.031], [2.176, 0.062, 18.667], [5.098, 8.562, 23.039], [3.685, 10.314, 22.551], [7.686, 10.309, 24.132], [8.945, 3.3, 22.546], [3.767, 6.965, 20.38], [7.689, 6.808, 24.132], [7.689, 3.305, 24.13], [7.894, 8.269, 20.03], [0.951, 2.133, 16.765], [3.727, 8.566, 24.511], [1.478, 5.372, 18.247], [5.17, 6.578, 18.946], [8.939, 6.81, 22.547], [3.4, 10.432, 20.403], [8.847, 10.057, 20.475], [1.287, 8.561, 24.559], [7.747, 5.212, 19.851], [2.436, 6.81, 24.136], [8.768, 3.403, 20.356], [6.222, 3.309, 22.738], [9.502, 2.793, 18.659], [7.302, 9.193, 14.908], [3.185, 3.564, 20.466], [0.972, 3.308, 22.738], [6.544, 5.056, 24.559], [0.682, 1.674, 19.068], [7.708, 7.274, 17.058], [6.396, 4.38, 17.093], [2.438, 3.308, 24.133], [2.239, 1.667, 20.598], [2.384, 5.463, 20.164], [0.965, 6.81, 22.746], [4.886, 8.721, 20.783], [0.963, 10.311, 22.745], [9.128, 6.688, 20.365], [2.434, 10.312, 24.135], [8.979, 8.56, 24.502], [10.17, 10.356, 19.048], [8.82, 8.761, 16.256], [3.729, 1.561, 24.508], [3.694, 3.307, 22.55], [5.924, 4.683, 18.952], [6.214, 6.811, 22.748], [1.292, 5.058, 24.559], [10.35, 8.561, 23.031], [5.105, 5.058, 23.035], [9.334, 3.131, 15.235], [4.37, 3.311, 18.901], [10.063, 4.904, 20.91], [8.935, 10.311, 22.545], [4.889, 0.517, 18.846], [9.913, 1.61, 20.879], [6.539, 8.56, 24.562], [10.242, 8.508, 20.886], [2.669, 7.498, 18.329], [1.286, 1.564, 24.56], [4.846, 1.604, 20.993], [0.975, 8.741, 19.0], [1.709, 3.472, 18.905], [3.732, 5.059, 24.504], [8.979, 1.555, 24.504], [3.118, 5.468, 16.992], [4.911, 9.839, 14.699], [4.718, 7.706, 16.393], [0.085, 6.777, 18.942], [7.087, 0.359, 20.135], [5.684, 5.198, 12.014], [7.797, 1.468, 16.443], [0.28, 8.744, 11.778], [0.761, 0.255, 13.377], [8.677, 9.912, 13.142], [6.818, 2.773, 19.598], [6.488, 6.116, 15.618], [9.683, 0.052, 15.53], [0.308, 8.796, 17.082], [2.391, 8.665, 20.519], [6.193, 8.709, 18.517], [2.46, 10.299, 11.386], [3.527, 1.741, 17.052], [1.333, 2.902, 12.323], [1.197, 6.379, 14.019]]}, "structure_after_r2SCAN": {"cell_angstrom": [10.5, 10.5, 30.0], "elements": "Si O O Si Si Si Si O O Si Si O Si O O O O O O Si O O Si O O O O Si O Si O Si O O O O O O Si O O O Si O Si O Si Si O Si O Si Si O O Si O O O O O O O Si O Si O O O O O O O O O Hf Hf Hf O O O Hf O Hf O Hf O Hf Hf Hf O O O Hf O O Hf Hf O O Hf Hf O O O Hf O O Hf O O Hf O O O O O Hf Hf O O Hf O O Hf O O Hf Hf O O O O O O O O O O O Hf O O O O La O O O O La O O Pr O La O O O Pr O La Pr Pr", "tags": "00011000001101010111011001100101111101110100111110001101111001001010101012121222221222212211211211212121112211121121212211221222211121121121112211111111111111111111", "positions_angstrom": [[0.76, 0.581, 6.132], [4.452, 4.374, 8.298], [8.65, 3.185, 7.021], [7.23, 5.276, 12.429], [9.769, 5.347, 10.536], [4.683, 7.5, 6.831], [5.706, 1.906, 6.224], [0.191, 9.733, 6.838], [2.17, 0.05, 5.479], [8.631, 1.666, 6.432], [6.378, 8.962, 10.195], [4.933, 9.186, 11.135], [9.533, 9.768, 7.981], [3.379, 5.639, 13.101], [4.379, 6.017, 6.218], [3.461, 4.191, 10.87], [1.183, 1.844, 7.057], [2.252, 8.574, 13.414], [0.436, 4.908, 11.578], [8.581, 2.676, 13.558], [5.341, 3.475, 5.959], [5.899, 10.008, 9.03], [3.197, 7.053, 16.711], [3.704, 10.429, 7.734], [3.813, 7.754, 8.187], [2.824, 10.328, 15.63], [10.045, 6.887, 9.973], [9.352, 4.511, 7.624], [2.787, 3.875, 6.321], [4.169, 5.463, 11.734], [4.206, 8.718, 5.841], [0.402, 3.265, 15.62], [10.248, 9.644, 9.424], [0.375, 4.716, 16.379], [4.354, 0.674, 12.837], [7.594, 3.938, 13.31], [7.197, 1.58, 5.681], [1.323, 3.53, 14.275], [3.162, 4.429, 9.294], [2.08, 7.485, 15.642], [8.646, 0.603, 7.674], [8.318, 5.398, 11.246], [1.56, 3.396, 7.268], [2.054, 3.38, 8.813], [3.049, 7.174, 9.458], [7.192, 6.467, 13.484], [0.296, 8.302, 10.156], [5.788, 1.306, 19.635], [1.863, 8.181, 9.811], [7.62, 7.162, 7.98], [9.89, 1.242, 5.438], [4.726, 0.668, 8.764], [4.069, 0.059, 11.409], [5.489, 0.882, 15.978], [8.622, 8.436, 7.977], [1.518, 9.584, 12.426], [6.856, 7.484, 9.487], [4.188, 1.169, 10.178], [9.623, 2.368, 12.379], [9.582, 4.357, 9.22], [0.354, 4.46, 6.989], [3.982, 6.734, 10.709], [4.675, 0.869, 5.504], [4.265, 4.461, 6.673], [7.714, 1.375, 13.917], [3.661, 10.243, 6.109], [2.348, 5.793, 9.006], [8.454, 5.859, 7.396], [10.11, 8.036, 14.424], [5.608, 1.663, 7.841], [7.545, 9.407, 11.182], [6.298, 7.531, 7.093], [4.636, 4.919, 20.754], [6.365, 1.476, 24.374], [7.829, 9.847, 17.447], [4.927, 1.475, 22.848], [1.042, 9.448, 15.244], [10.182, 4.97, 22.844], [6.039, 10.224, 22.561], [8.81, 4.969, 24.312], [3.513, 6.73, 22.369], [10.177, 1.474, 22.845], [2.055, -0.038, 18.502], [4.924, 8.476, 22.854], [3.511, 10.228, 22.366], [7.512, 10.223, 23.946], [8.771, 3.214, 22.361], [3.642, 6.888, 20.195], [7.515, 6.722, 23.946], [7.515, 3.219, 23.944], [7.747, 8.164, 19.868], [0.944, 2.072, 16.594], [3.554, 8.48, 24.326], [1.358, 5.308, 18.066], [5.065, 6.488, 18.781], [8.765, 6.724, 22.362], [3.259, 10.335, 20.22], [8.705, 9.956, 20.272], [1.113, 8.475, 24.373], [7.613, 5.098, 19.653], [2.262, 6.724, 23.951], [8.643, 3.288, 20.148], [6.048, 3.223, 22.553], [9.327, 2.62, 18.437], [7.296, 9.087, 14.742], [3.005, 3.491, 20.288], [0.798, 3.222, 22.553], [6.37, 4.97, 24.374], [0.589, 1.573, 18.871], [7.579, 7.157, 16.916], [6.222, 4.223, 16.958], [2.264, 3.222, 23.947], [2.095, 1.584, 20.408], [2.253, 5.412, 19.98], [0.791, 6.724, 22.56], [4.744, 8.65, 20.577], [0.789, 10.225, 22.56], [8.971, 6.58, 20.168], [2.26, 10.226, 23.95], [8.806, 8.474, 24.316], [10.064, 10.268, 18.89], [8.744, 8.604, 16.112], [3.555, 1.475, 24.322], [3.52, 3.221, 22.365], [5.768, 4.58, 18.813], [6.04, 6.725, 22.563], [1.118, 4.972, 24.373], [10.176, 8.475, 22.846], [4.931, 4.972, 22.849], [9.368, 3.003, 15.021], [4.195, 3.206, 18.745], [9.907, 4.805, 20.731], [8.761, 10.225, 22.359], [4.775, 0.408, 18.666], [9.777, 1.533, 20.695], [6.366, 8.474, 24.376], [10.087, 8.408, 20.708], [2.585, 7.459, 18.209], [1.113, 1.478, 24.375], [4.701, 1.491, 20.815], [0.842, 8.645, 18.87], [1.484, 3.441, 18.789], [3.559, 4.973, 24.318], [8.805, 1.469, 24.319], [3.061, 5.428, 16.874], [4.944, 9.723, 14.53], [4.634, 7.702, 16.309], [-0.048, 6.67, 18.769], [6.942, 0.25, 19.957], [5.729, 5.07, 11.818], [7.835, 1.348, 16.346], [0.268, 8.742, 11.725], [0.776, 0.195, 13.335], [8.763, 9.863, 13.074], [6.666, 2.674, 19.462], [6.294, 5.976, 15.526], [9.651, -0.074, 15.449], [0.222, 8.65, 16.96], [2.244, 8.584, 20.397], [6.068, 8.639, 18.349], [2.422, 10.344, 11.32], [3.526, 1.616, 16.833], [1.293, 2.713, 12.166], [1.245, 6.246, 13.884]]}, "notes_on_the_results": {"known_limit": "Where our DFT code holds a lanthanide's 4f shell in the core, it uses pslibrary's PAW files with an added f projector. That projector was set by agreement with VASP, so a repeat in VASP isn't wholly independent. "}, "run_times": ["melt and quench of 2 cells with the learned potential PET-MAD, 64 runs (164 atoms): 2,612 to 6,873 s each on 4 vCPUs (AMD EPYC, Intel Xeon).", "r²SCAN relaxation in our DFT code, 126 runs (164 atoms): 172 to 1,145 s each on 16 vCPUs (AMD EPYC, Intel Xeon).", "HSE06 single point in our DFT code, 4 runs (164 atoms): 485 to 807 s each on 16 vCPUs (AMD EPYC, Intel Xeon)."]}